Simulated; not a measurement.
{"formula": "Al2SbP", "space_group": "I-42d", "property": "Raman spectrum", "method": {"name": "harmonic modes at Γ, from force constants by displacements in r²SCAN+rVV10, and Born charges and Raman tensors by perturbation theory in r²SCAN, with Placzek's formula for a powder's areas at 532 nm and 300 K, off resonance", "program": "The DFT code, with our own scripts for the modes, their symmetries and their areas", "known_error": "In our tests on 40 insulators, half of 110 measured Raman lines were met within 1.4%, and nine in ten within 7%; the line of largest area was the one that is measured strongest in 8 of 10 crystals (whose spectra we took from memory), and no efficiency was set against a measured one."}, "notes": ["Strongest means of largest area. Widths aren't calculated, and a narrow line may stand taller.", "Only a few kinds of bond are examined in naming a mode's motion, so it may also stretch others.", "Stability away from Γ wasn't calculated.", "The values leave out spin–orbit coupling.", "The remaining notes are on the crystal's structure and ground state.", "The gap in r²SCAN+rVV10 is typically 20 to 30% too narrow, by our tests."], "caution": "Some of these results are doubtful; see the notes after them.", "structure": {"cell": {"a": 5.814, "c": 11.541}, "sites": [["Al", "8d", 0.2879, 0.25, 0.125], ["Sb", "4a", 0, 0, 0], ["P", "4b", 0, 0, 0.5]], "relaxed_in": "r²SCAN+rVV10", "starting_structure": "a calculated one from the Alexandria database"}, "values": {"lines_allowed_by_symmetry": 13, "strongest_line_cm-1": 324, "strongest_line_percent_of_area": 61, "strongest_line_efficiency_1e-9_per_cm_per_sr": 2800, "total_efficiency_1e-9_per_cm_per_sr": 4600, "lines": [{"frequency_cm-1": 89, "symmetry": "E", "area_percent_of_strongest": 4, "kinetic_energy_and_motion": "Sb 76%, Al 21%"}, {"frequency_cm-1": 117, "symmetry": "B1", "area_percent_of_strongest": 4, "kinetic_energy_and_motion": "Sb 85%"}, {"frequency_cm-1": 143, "symmetry": "B2", "area_percent_of_strongest": "<1", "kinetic_energy_and_motion": "Al 36%, P 36%, Sb 28%"}, {"frequency_cm-1": 147, "symmetry": "E", "area_percent_of_strongest": 9, "kinetic_energy_and_motion": "Al 48%, P 37%, Sb 15%"}, {"frequency_cm-1": 230, "symmetry": "E", "area_percent_of_strongest": "<1", "kinetic_energy_and_motion": "P 44%, Al 29%, Sb 27%"}, {"frequency_cm-1": 266, "symmetry": "B1", "area_percent_of_strongest": "<1", "kinetic_energy_and_motion": "Al 47%, P 39%"}, {"frequency_cm-1": 302, "symmetry": "E", "area_percent_of_strongest": 16, "kinetic_energy_and_motion": "Al 79%, Sb 20%"}, {"frequency_cm-1": 318, "symmetry": "B2", "area_percent_of_strongest": 10, "kinetic_energy_and_motion": "Al 87%"}, {"frequency_cm-1": 324, "symmetry": "A1", "area_percent_of_strongest": 100, "kinetic_energy_and_motion": "Al 100%"}, {"frequency_cm-1": 376, "symmetry": "E", "area_percent_of_strongest": 13, "kinetic_energy_and_motion": "Al 49%, P 49%; stretches Al–P"}, {"frequency_cm-1": 378, "symmetry": "B1", "area_percent_of_strongest": 5, "kinetic_energy_and_motion": "P 58%, Al 41%; stretches Al–P"}, {"frequency_cm-1": 417, "symmetry": "E", "area_percent_of_strongest": "<1", "kinetic_energy_and_motion": "P 51%, Al 49%; stretches Al–P"}, {"frequency_cm-1": 423, "symmetry": "B2", "area_percent_of_strongest": "<1", "kinetic_energy_and_motion": "Al 51%, P 49%; stretches Al–P"}], "optical_modes_by_where_symmetry_allows_them": {"Raman": "A1 + 3B1", "Raman and infrared": "3B2 + 6E", "neither Raman nor infrared": "2A2"}, "mean_electronic_permittivity": 9.05}, "ground_state": {"method": "r²SCAN+rVV10", "program": "dft", "energy_above_hull_meV_per_atom": 36, "magnetic_order": "none"}, "notes_on_the_results": {"notes": ["In the vibration at 324 cm⁻¹, with the largest move of an atom taken as 0.1 Å, the first-order changes of length include +0.05 Å for Al–P (2.39 Å long) and −0.06 Å for Al–Sb (2.65 Å long).", "With a least direct gap of only 1.46 eV in r²SCAN+rVV10, the Raman strengths are rough, and in our test a gap of 1.2 eV gave ZnO the wrong strongest line. They grow fast as a gap narrows, so any error in the gap shows in them, and a laser of 2.33 eV that is near the real gap, or above it, gives other strengths, by resonance.", "Polar modes are given at their transverse frequencies, with only the Raman area that is scattered within about 15 cm⁻¹ of those. Their longitudinal and oblique waves scatter at other frequencies, up to 452 cm⁻¹, and are left out of the lines, the total and the shares."]}, "run_times": {"this_property": ["r²SCAN+rVV10 finite-difference Γ-point phonons with their ground state (8 atoms, 147 k-points): 46 s on 16 vCPUs (AMD EPYC).", "r²SCAN DFPT permittivity and Born charges with their ground state (8 atoms, 147 k-points, further k-points of its own for the field's response): 18 s on 16 vCPUs (AMD EPYC).", "r²SCAN DFPT Raman tensors and χ⁽²⁾ with their ground state (8 atoms, 4×4×4 k-mesh, 7×7×7 k-mesh for the density and further k-points of its own for the field's response): 1.7 min on 16 vCPUs (AMD EPYC).", "Together these used 44 vCPU-minutes."]}}